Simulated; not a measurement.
{"formula": "AgInTeS", "space_group": "Cc", "property": "point defect", "of": {"defect": "S vacancy"}, "method": {"name": "HSE06 supercell at one k-point, with the atoms held where r²SCAN+rVV10 left them after a search in PBEsol, and corrected for its size", "program": "VASP 6.6.1, with our DFT code for the band gap and the permittivities, and pydefect 0.10.1 for the correction", "known_error": "Seven anion vacancies' levels were 0.5 eV from measured ones on average."}, "notes": ["Charges from +2 to −2 were calculated, in a supercell of 48 atoms whose images lie 11.4 Å apart. There, at one mean-value k-point, away from Γ, VASP relaxed 13 defect structures with PBEsol, and then, with r²SCAN+rVV10, the best at each charge that the defect held. A relaxation stops, often at its first step in the second functional, once it is predicted to gain under 4 meV more in the first or 8 meV in the second, and that gain is counted. One that runs out of steps may have up to 50 meV left. The size correction (after Kumagai and Oba) uses a static permittivity of 10.8 to 12.1 by axis.", "The remaining notes are on the crystal's structure and ground state.", "r²SCAN+rVV10 puts Cu's and Ag's filled d levels too high, so such a compound's gap is typically 0.6 to 1.1 eV too narrow, and can close."], "caution": "Some of these results are doubtful; see the notes after them.", "values": {"host_band_gap_eV": 1.15, "stable_charges": null, "transition_levels": [{"charges": "+2/0", "above_valence_band_eV": null, "below_conduction_band_eV": null}, {"charges": "0/-1", "above_valence_band_eV": null, "below_conduction_band_eV": null}]}, "structure": {"cell": {"a": 8.691, "b": 8.729, "c": 7.32, "beta": 124.99}, "sites": [["Ag", "4a", 0, 0.1568, 0], ["In", "4a", 0.0345, 0.3861, 0.5001], ["Te", "4a", 0.1433, 0.1172, 0.7469], ["S", "4a", 0.1464, 0.3856, 0.2531]], "relaxed_in": "r²SCAN+rVV10", "starting_structure": "a calculated one from the Open Quantum Materials Database"}, "ground_state": {"method": "r²SCAN+rVV10", "program": "our DFT code", "energy_above_hull_meV_per_atom": 34, "magnetic_order": "none"}, "repeats": [{"of": "the study of a defect in HSE06", "report": ["Where the record gives no value, any figure that this repeat has for it isn't a value either.", "Our DFT code repeated one HSE06 run for each charge that counts, on the structure that was picked from VASP's runs, with its own PAW files. Counting from the valence-band top, it has (+2/0) unsettled at 0.25 eV (unsettled at 0.28 eV); (0/−1) at 1.07 eV (1.07 eV). VASP's values are in brackets. The gap, the step from the supercell's k-point to the true valence-band top and the permittivity weren't repeated. Our DFT code's orbitals weren't examined, so VASP's runs decide which states count."], "run_times": {"this_calculation": ["Our DFT code, HSE06 single point, 5 runs (1 k-point): from 90 s (48 atoms) to 3.9 min (47 atoms, spin-polarised, charged cell) on 16 vCPUs (Intel Xeon), summing to 11 min.", "pydefect, finite-size charge corrections, 3 runs: 2 s each on 4 vCPUs (AMD EPYC), summing to 6 s.", "Our DFT code, r²SCAN+rVV10 single point with band energies (8 atoms, 80 k-points, bands at 26 k-points): 20 s on 4 vCPUs (Intel Xeon).", "Together these used 3.0 vCPU-hours."]}}], "notes_on_the_results": {"notes": ["VASP then ran HSE06 on four of the defect's structures and on the perfect cell, with the atoms held. Those are the states that were stable in r²SCAN or might become so, and the hybrid hasn't tested any other charge. The valence-band top is the perfect cell's highest level, moved by r²SCAN's step from its k-point to the true top, and the gap of 1.2 eV is HSE06's by our DFT code. These values leave out spin–orbit coupling, which narrows the ground state's gap by 0.05 eV.", "As the Fermi level rises through the gap, the defect's charge seems to go from +2 to 0, then −1. (+2/0) isn't settled: at a charge of +1, not every starting structure settled in the search for a distortion that traps its electron. Whatever that state's energy, the charges +2 and 0 cross 0.28 eV above the valence-band top and 0.87 eV below the conduction-band bottom. The charge of 0 may not be stable at all, since the state at a charge of +1 may lie lower. (0/−1) isn't settled, and came out 1.07 eV above the valence-band top and 0.08 eV below the conduction-band bottom.", "Counting from the valence-band top, the study from r²SCAN+rVV10's energies, in the same gap, has (0/−1) at 1.04 eV.", "At a charge of +2, its 2 nearest In (at first 2.50 Å away) move about 0.85 Å outwards, and its 2 nearest Ag (at first 2.52 to 2.55 Å away) move about 0.9 Å outwards. At a charge of 0, its 2 nearest In (at first 2.50 Å away) move about 0.45 Å inwards, and its 2 nearest Ag (at first 2.52 to 2.55 Å away) move about 0.8 Å inwards. At a charge of −1, with one unpaired electron and 48% of the atoms' spin on two In and one Te, its 2 nearest In (at first 2.50 Å away) move about 0.45 Å inwards, and its 2 nearest Ag (at first 2.52 to 2.55 Å away) move about 0.75 Å inwards.", "Not every starting structure settled in the search for a distortion that traps an electron at a charge of +2, so a lower state at a charge of +1 may have been missed."]}, "run_times": {"this_property": ["Our DFT code, r²SCAN single point, 2 runs (8 atoms): 7 s (45 k-points) and 15 s (180 k-points) on 4 vCPUs (AMD EPYC).", "Our DFT code, r²SCAN single point with band energies (8 atoms, 5×5×5 k-mesh, bands at 171 k-points): 21 s on 16 vCPUs (AMD EPYC).", "Our DFT code, r²SCAN single point with band energies (8 atoms, 5×5×5 k-mesh, bands at 5 k-points): 23 s on 4 vCPUs (AMD EPYC).", "Our DFT code, HSE06 single point with band energies (8 atoms, 75 k-points, bands at 1 k-point): 2.2 min on 16 vCPUs (AMD EPYC).", "Our DFT code, HSE06 single point (8 atoms, 75 k-points): 1.8 min on 16 vCPUs (AMD EPYC).", "Our DFT code, r²SCAN single point with band energies (8 atoms, 80 k-points, bands at 4 k-points): 12 s on 4 vCPUs (AMD EPYC).", "Our DFT code, r²SCAN DFPT Γ-point phonons, permittivity and Born charges with their ground state (8 atoms, 180 k-points, further k-points of its own for the field's response): 2.6 min on 16 vCPUs (AMD EPYC).", "pydefect, finite-size charge corrections, 23 runs: 2 to 4 s each on 4 vCPUs, summing to 61 s.", "Its runs, timed or not, include those on the perfect crystal, and the semilocal search for the defect's structures."]}}